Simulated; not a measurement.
{"formula": "Bi2Si3O9", "space_group": "P6_3/m", "property": "spin–orbit splittings at the band edges", "method": {"name": "r²SCAN with spin–orbit coupling", "program": "dft", "known_error": "In our tests on 11 semiconductors with no atom heavier than tellurium, r²SCAN's split-off energies were typically 5% under the measured ones (in Carrier and Wei, arXiv:cond-mat/0403409), while its gaps are usually too narrow, and its spin splittings have had only one test against measurement (Sakano et al., arXiv:1205.3005)."}, "notes": ["The bands, and so the gap, were made self-consistent with spin–orbit coupling, with no atom moved.", "The crystal has an inversion, which with time reversal keeps every level twofold, so no band's spins are split.", "The remaining notes are on the crystal's structure and ground state.", "With spin–orbit coupling a gap in r²SCAN is usually too narrow, so it needn't be nearer the real one than the gap without."], "structure": {"cell": {"a": 6.844, "c": 9.509}, "sites": [["Bi", "4f", "1/3", "2/3", 0.0253], ["Si", "6h", 0.2793, 0.0653, 0.25], ["O", "6h", 0.0565, 0.8102, 0.25], ["O", "12i", 0.0787, 0.6632, 0.6086]], "relaxed_in": "r²SCAN", "starting_structure": "a calculated one from the Materials Project"}, "values": {"r²SCAN_gap_without_the_coupling_eV": 4.3, "r²SCAN_gap_with_the_coupling_eV": 3.99, "valence_top_at": "Γ", "conduction_bottom_at": "Γ", "valence_spin_splitting_meV": 0, "valence_spin_splitting_coefficient_α_eV_Å": 0, "conduction_spin_splitting_meV": 0, "conduction_spin_splitting_coefficient_α_eV_Å": 0}, "ground_state": {"method": "r²SCAN", "program": "dft", "energy_above_hull_meV_per_atom": 3, "magnetic_order": "none"}, "notes_on_the_results": {"notes": ["Without the coupling, neither edge is a threefold level that lies clear of the other bands, so no split-off energy is given.", "The remaining notes are on the crystal's structure and ground state.", "Without spin–orbit coupling, a wide gap in r²SCAN of an oxide of Bi is typically within about 10% of the measured edge of absorption."]}, "run_times": {"this_property": ["r²SCAN+SOC single point with band energies (28 atoms, 48 k-points, with a search for the band edges): 2.1 min on 16 vCPUs (AMD EPYC)."]}}